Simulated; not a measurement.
{"formula": "ZnMn2O4", "space_group": "I4_1/amd", "property": "relaxed structure and ground state", "method": {"name": "rev-vdW-DF2", "program": "VASP 6.6.1", "in_general": "The crystal is relaxed with density functional theory in VASP, a plane-wave PAW code, using rev-vdW-DF2, a nonlocal van der Waals functional, with spin. DFT starts from a learned potential's guess (PET-MAD or PET-OMat) where that lies near the starting structure, and from the starting structure too where the guess goes far. A few collinear magnetic orders are tried wherever a moment survives, and the relaxation keeps the starting symmetry unless such an order lowers it. All this is at 0 K, for perfectly ordered crystals, without zero-point energy, spin–orbit coupling or a Hubbard U. VASP gives the energies, forces and stresses, and our own optimiser moves the atoms and the cell, with the stress corrected for the finite cutoff.", "caveats": ["This functional's exchange is a GGA's, which makes a magnetic insulator's gap far too narrow, or closes it. In our test rev-vdW-DF2 gave NiCl₂ 1.0 eV, where HSE06 gave 4.2."]}, "notes": ["This functional's exchange is a GGA's, which makes a magnetic insulator's gap far too narrow, or closes it. In our test rev-vdW-DF2 gave NiCl₂ 1.0 eV, where HSE06 gave 4.2."], "structure": {"origin_choice": 2, "cell": {"a": 5.712, "c": 9.285}, "sites": [["Zn", "4a", 0, 0.75, 0.125], ["Mn", "8d", 0, 0, 0.5], ["O", "16h", 0, 0.0247, 0.2548]], "relaxed_in": "rev-vdW-DF2", "starting_structure": "a measured one from the Crystallography Open Database", "before_relaxation": {"space_group": "I4_1/amd", "origin_choice": 2, "cell": {"a": 5.722, "c": 9.236}, "sites": [["Zn", "4a", 0, 0.75, 0.125], ["Mn", "8d", 0, 0, 0.5], ["O", "16h", 0, 0.023, 0.261]]}}, "values": {"volume_Å3_per_atom": 10.82, "density_g_per_cm3": 5.25, "formation_energy_eV_per_atom": -1.755, "band_gap_eV": 0.77, "least_direct_gap_eV": 0.87, "magnetic_order": "antiferromagnetic", "net_spin_moment_μB_per_formula_unit": 0.0, "largest_atomic_spin_moment_μB": 3.08}, "measured": ["Measured at an unlisted temperature: a = 5.722 Å and c = 9.236 Å (Annales de Chimie, page 301, 1972; COD 9012842). The relaxed volume is 0.2% larger. In the measured cell, the relaxed fractional coordinates put every atom within 0.06 Å of its measured place."], "notes_on_the_results": {"notes": ["Relaxed ZnMn₂O₄: space group I4_1/amd, 14 atoms in the primitive cell, 10.82 Å³ per atom, 5.25 g/cm³", "Neighbours: Zn has 4 O at 1.98 Å [ZnO₄ tetrahedron, angles 105 to 112°]. Mn has 6 O (4 at 1.92 and 2 at 2.28 Å) [MnO₆ octahedron, uneven bonds, angles 84 to 96°]. O has 3 Mn (2 at 1.92 and 1 at 2.28 Å) and 1 Zn at 1.98 Å. The shortest Mn–Mn distance is 2.86 Å, Zn–Mn 3.40 Å and Zn–Zn 3.68 Å.", "Formation energy: −1.755 eV per atom, from hcp Zn (space group P6_3/mmc), antiferromagnetic γ-Mn (space group I4/mmm, not its usual form) and O₂ molecules.", "Magnetism: antiferromagnetic, with no net moment. Spins are opposed in all of the Mn–Mn pairs at 2.86 Å and in half at 3.08 Å. The spins form alternating (110) layers, 2.0 Å apart. The moments within atomic spheres, whose radii are about 0.4 of each atom's shortest bond and so grow with it, are Mn ±3.08, O ±0.05 μB.", "This is the lowest state found from eight collinear starts. On the structure relaxed from parallel spins, rougher runs with fewer k-points give the states these energies in meV per Mn, by the share of Mn–Mn pairs that are opposed: this order (all at 2.86 Å, half at 3.09 Å and all at 5.49 Å), −116; all at 2.86 Å, half at 3.09 Å and none at 5.49 Å, −112; half at 2.86 Å, 3/4 at 3.09 Å and half at 5.49 Å, −88; half at 2.86 Å, half at 3.09 Å and half at 5.49 Å, −72; parallel, 0. With each relaxed and with the full k-points, this state lies 121 meV per Mn below parallel spins. The list leaves out further states, from −63 up.", "This order strains the crystal by up to 0.7%, which is averaged out in the structure above.", "Band gap (rev-vdW-DF2): 0.77 eV, indirect, from the zone-boundary point k = (0.5, 0.5, 0) to a point near k = (0.5, 0.48, 0.47). The least direct gap is 0.87 eV, at a point near k = (0.49, 0.48, 0.46). Here k is in the reciprocal axes of the conventional cell."]}, "run_times": {"this_calculation": ["VASP, rev-vdW-DF2 single point, 8 runs (14 atoms, spin-polarised): from 54 s (32 k-points, light settings) to 3.4 min (128 k-points) on 16 vCPUs, summing to 15 min.", "VASP, rev-vdW-DF2 single point, 5 runs (28 atoms, spin-polarised): from 2.0 min (32 k-points, light settings) to 4.6 min (64 k-points) on 32 vCPUs, summing to 16 min.", "The learned potential PET-OMat, finite-difference Hessian to precondition DFT's relaxation, 4 runs: from 10 s (14 atoms) to 14 s (28 atoms) on 4 vCPUs (AMD EPYC), summing to 49 s.", "VASP, rev-vdW-DF2 relaxation, 3 runs (14 atoms, spin-polarised): from 5.2 min (128 k-points, 3 steps) to 5.8 min (75 k-points, 4 steps) on 16 vCPUs, summing to 17 min.", "VASP, rev-vdW-DF2 relaxation (28 atoms, 36 k-points, spin-polarised, 4 steps): 11 min on 32 vCPUs (AMD EPYC).", "VASP, rev-vdW-DF2 single point with band energies (14 atoms, 128 k-points, bands at 273 k-points, spin-polarised): 26 min on 16 vCPUs (AMD EPYC).", "Together these used 30 vCPU-hours."]}}